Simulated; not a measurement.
{"film": "amorphous In₂O₃", "defect": "two H in an oxygen vacancy", "method": "Plane-wave PAW DFT in VASP 6.6.1, with the potentials In_d, Ga_d_GW, Zn, O and H, at 450 eV, in a periodic amorphous cell of about 72 metal atoms, made self-consistent at the one k-point (¼, ¼, ¼). Each run begins with a rough one in PBEsol, which in a charged cell gives a BRMIX warning, as it starts from neutral atoms. Every run is a single point at a structure that r²SCAN relaxed in our DFT code, in a cell that a learned potential had quenched. A defect's structure is a minimum from a search about one site. It needn't be the lowest there, nor its charge the stable one. The cell has one defect for about 100 O, and a uniform background cancels any charge. Its O are matched to the perfect film's by the least movement, which also names any vacant site, and a distance from the defect is from the nearest of that site and its H. r²SCAN and LAK are meta-GGAs, and HSE06 is a screened hybrid. A shift is a core electron's binding energy, as XPS sees it, less its element's mean in the perfect cell. An initial-state shift has no hole, and is that of the depth of r²SCAN's 1s level, for the metals too. A shift with the hole comes from the cost in total energy of taking an electron from one atom's O 1s, In 3d, Ga 2p or Zn 2p shell and out of the cell, while the valence electrons relax, without spin, and the atoms and the other core electrons are held. That cost less the 1s level's depth is set against its mean over eight O, or two atoms of that metal, drawn at random from the perfect cell, and the difference is added to the initial-state shift. A defect's cell is aligned with the perfect one on the levels of the half of the atoms that lie furthest from the defect. The atoms described are any hydroxyl's O, the nearest metal to any H on metal and, where electrons are trapped, the nearby metal or pair of metals whose spheres gain most s electrons in r²SCAN. Beside an H, those must also match the metals that hold the electrons in our DFT code. If that leaves no O or no metal, the most changed one is added, which is that within 4 Å whose 1s level the defect moves most, up or down. In, Ga and Zn count as bonded to O within 2.65, 2.35 and 2.5 Å, and to H within 2.45, 2.2 and 2.25, and H to O within 1.3.", "film's_making": "The film is modelled by 7 cubic, periodic and stoichiometric cells of 180 atoms, with no surface and no hydrogen of their own. A learned potential cooled each from a melt, at 30 K/ps from 1,900 to 700 K, at no pressure. Most compositions were cooled more slowly, but those like this one then tend to crystallise. 5 more of this film's cells were dropped for beginning to crystallise. r²SCAN relaxed the cells to zero pressure, though a cube keeps a shear stress of about 1 GPa, and aged them: it put a vacancy (neutral, and +2) or a proton at each O, or a hydride beside each metal atom, relaxed, undid that and relaxed again, and kept any form that was over 0.04 eV lower with no O–O or metal–metal bond. A wider search can still find lower ones. A sputtered or ALD film isn't made so, and its structure may differ.", "known_errors": "An initial-state shift can have the wrong sign beside a defect: in our first 450 or so defects, r²SCAN's hole added 0.4 to 1.0 eV at a hydroxyl, and took 0.3 to 1.0 eV from a metal with trapped electrons, 0.2 ± 0.1 from a hydride's metal and 0.1 ± 0.2 from an O beside a vacancy. Beside a charged defect that was alone, with no free carriers, the shifts would be roughly 0.2 eV higher for each positive charge and lower for each negative one, which can be 100% of them, and that isn't added. The few drawn atoms leave the zero of the shifts with a hole unsure by about 0.04 eV, or 8% of a shift of 0.5 eV. In five defects' cells, a cutoff of 600 eV or four k-points moved r²SCAN's shifts by at most 0.01 eV, or 2% of their mean size. Between gases, such shifts were within about 5% of those of PySCF with all electrons, though each metal had only two or three gases. No larger cell was tried, and no second code has repeated a film.", "lab_check": "Against hydroxyls' measured O 1s shifts in eight crystalline hydroxides and oxyhydroxides, r²SCAN's were 14% (0.16 eV) off on average, mostly too small, which passes our bar of 25%. LAK's and HSE06's were 12% off. In amorphous InGaZnO₄, ZnGa₂O₄ and ZnAl₂O₄, seven separations of O 1s from a metal's line, less the same in that metal's own oxide, were 92% (0.23 eV) off in r²SCAN, which misses that bar, though the sources themselves scatter by 0.1 to 0.3 eV. The shifts of metal–metal bonds in GaSe and InSe had the right sign and were 33% too small, but are too few for a test. No shift at a vacancy or a hydride was checked.", "series": "XPS shifts: pairs of H in oxygen vacancies in amorphous In₂O₃", "cell": {"name": "cell 1, site 115", "atoms_with_no_defect": "In72 O108", "side_Å": 13.46, "film's_density_g/cm³": 6.77}, "charge": "+2", "hydrogen_is": "one H on metal and a hydroxyl", "metals_about_the_vacant_site_in_the_perfect_film": "In4", "atoms_within_4_Å_of_the_defect_or_described_below,_by_their_numbers_in_this_cell,_xyz_in_Å": "the vacant site: 0.05 -0.15 -0.75; H 179: 0.00 0.00 0.00; H 180: -2.00 -2.05 -0.51; O 108: -2.60 -2.53 0.10; In 38: -0.87 1.30 1.04; In 6: 1.88 0.83 -0.45; O 91: -0.29 -3.57 -1.43; O 117: -3.51 -1.03 -2.27; O 157: 1.09 1.65 -2.23; In 20: -1.66 -4.58 -0.14; In 29: -4.57 -1.83 -0.61; O 146: -0.09 -2.60 1.25; In 15: -1.92 -2.16 2.18; O 78: 0.66 2.61 0.22; O 147: 2.43 -1.09 0.55; In 37: -0.09 0.40 -3.54; In 50: 1.29 -2.78 -0.28; O 156: -1.67 -0.03 2.51; O 166: -2.19 2.08 -0.41; O 100: -4.38 0.11 0.03; O 126: -1.72 1.56 -2.93; O 129: 1.07 -1.33 -3.82; In 67: -0.64 3.10 -1.69; In 4: -3.47 0.98 -1.71; O 124: 3.01 1.62 1.20; O 150: -2.39 -4.76 1.93; In 16: -3.26 -2.00 -4.05; O 174: -5.41 -3.40 -1.60; O 142: -5.46 -2.90 1.07; O 98: -3.14 -5.75 -0.95; O 86: -1.49 2.88 2.22; O 138: 3.86 0.59 -1.32", "about_this_form": ["The perfect film here is a lower form of the cell, to which the search for this defect led, though the drawn atoms are the first form's."], "atoms": [{"line": "O 1s of atom 108", "is": "a hydroxyl's O", "neighbours_(and_how_many_O_each_metal_has)": "In at 2.21 Å (5 O), In at 2.22 Å (5 O), In at 2.28 Å (5 O); H at 0.972 Å", "from_the_defect_Å": 0.97, "in_the_perfect_film": "In at 2.07 Å (5 O), In at 2.08 Å (5 O), In at 2.10 Å (6 O)", "moved_from_there_Å": 0.6, "initial-state_shift_in_r²SCAN_eV": 1.77, "of_which_the_change_from_the_perfect_film_eV": 1.81, "shift_with_the_hole_eV": {"r²SCAN": 2.65, "LAK": 2.79, "HSE06": 2.68}}, {"line": "In 3d of atom 38", "is": "the nearest metal to an H on metal", "neighbours": "O at 2.06, 2.11, 2.14 and 2.17 Å; H at 1.88 Å; nearest metal In at 3.17 Å", "from_the_defect_Å": 1.88, "in_the_perfect_film": "O at 2.09, 2.11, 2.13, 2.15 and 2.29 Å; nearest metal In at 3.13 Å", "moved_from_there_Å": 0.2, "initial-state_shift_in_r²SCAN_eV": 0.49, "of_which_the_change_from_the_perfect_film_eV": -0.05, "shift_with_the_hole_eV": {"r²SCAN": 0.33, "LAK": 0.3, "HSE06": 0.35}}], "other_atoms_within_4_Å": {"columns": "the atom (and its neighbours), its distance from the defect in Å, its initial-state shift in r²SCAN, and the change in that from the perfect film, in eV", "rows": ["In 6 (5 O and 1 H, was 6 O) 2.10 0.57 0.41", "O 91 (In3) 2.46 0.43 0.43", "O 117 (In3) 2.54 -0.02 0.14", "O 157 (In4) 2.56 0.39 0.32", "In 20 (5 O, was 6 O) 2.58 0.23 0.34", "In 29 (5 O) 2.58 0.09 0.38", "O 146 (In3, was In4) 2.65 0.23 0.17", "In 15 (5 O) 2.70 0.58 0.55", "O 78 (In4) 2.70 -0.03 -0.15", "O 147 (In4) 2.72 0.54 0.38", "In 37 (5 O, was 6 O) 2.85 -0.13 -0.04", "In 50 (5 O) 2.95 0.50 0.21", "O 156 (In4) 3.01 1.09 -0.03", "O 166 (In4) 3.05 0.31 0.03", "O 100 (In3) 3.26 0.02 0.10", "O 126 (In4) 3.29 0.21 0.11", "O 129 (In3) 3.45 -0.04 -0.04", "In 67 (7 O) 3.45 0.19 -0.02", "In 4 (5 O) 3.58 0.16 0.01", "O 124 (In4) 3.63 0.08 0.07", "O 150 (In3, was In4) 3.66 0.40 0.34", "In 16 (5 O) 3.76 -0.06 0.03", "O 174 (In4) 3.83 0.08 0.15", "O 142 (In4) 3.89 0.57 0.27", "O 98 (In3) 3.89 -0.33 0.16", "O 86 (In3) 3.93 -0.23 0.12", "O 138 (In4) 3.93 0.08 -0.02"]}, "initial-state_shifts_in_r²SCAN_of_the_cell's_106_O_other_than_a_hydroxyl's": {"mean_change_from_the_perfect_film_of_the_18_within_4_Å_eV": 0.14, "greatest_eV": {"here": 1.09, "at_the_same_sites_in_the_perfect_film": 1.12}, "number_over_+0.8_eV": {"here": 2, "at_the_same_sites_in_the_perfect_film": 1}}, "rough_addition_to_the_shifts_beside_the_defect_if_it_were_alone,_with_no_background_or_free_carriers,_as_a_point_charge_in_the_film's_calculated_static_permittivity_eV": 0.32, "mean_seconds_for_one_hole_on_16_vCPUs,_with_the_last_two_starting_from_r²SCAN's_orbitals": {"the start in PBEsol": 228, "r²SCAN": 358, "LAK": 530, "HSE06": 1922}, "run_times": ["r²SCAN ground state, with core levels and field gradients, in VASP, 2 runs (180 to 181 atoms): 515 to 692 s each on 16 vCPUs (AMD EPYC).", "single points with a core hole in r²SCAN, then LAK, then HSE06, in VASP, 2 runs (181 atoms): 2,114 to 3,966 s each on 16 vCPUs (AMD EPYC).", "LAK ground state, with core levels and field gradients, in VASP (181 atoms): 902 s on 16 vCPUs (AMD EPYC).", "HSE06 ground state, with core levels and field gradients, in VASP (181 atoms): 2,555 s on 16 vCPUs (AMD EPYC)."]}